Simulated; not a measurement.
{"formula": "LaY4Au5", "space_group": "P4/mmm", "property": "optical response and colour of a metal", "method": {"name": "r²SCAN", "program": "dft", "known_error": "In our tests on 21 metals, its reflectance near 633 nm missed the measured one by 4 percentage points in the median, but by 19 to 28 in copper, TiN and AuAl₂, and in an earlier test by 38 in VN."}, "notes": ["The spectrum is that of independent particles, without local fields or spin–orbit coupling. The free electrons' damping isn't calculated, but taken as 0.1 eV. The transitions between bands are smeared by 0.1 eV, and their lifetimes, which would smooth peaks and dips, are left out.", "A reflectance is a flat surface's at normal incidence, and the colour is that of its mirror reflection in daylight. They and ε are means over polarisations. The film is free-standing and has that mean ε, and the sunlight is AM1.5G. The sphere is far smaller than the wavelength, and a value for a range is a mean over photon energy.", "r²SCAN puts the filled d bands of Au too high, so any transitions from them begin too low, in a true metal by some tenths of an eV. r²SCAN misplaces the f levels of La, so the transitions from or to them are unreliable.", "The lowest plasmon is taken as the first energy at which ε₁ rises through zero with an ε₂ under 2, or under 5 if that zero is sharp. The strongest peak of energy loss can lie far higher. Over 8 eV ε₁ often grazes zero, so the plasmon can be many eV wide, and another zero could have counted. Its energy hasn't been tested against measurement."], "structure": {"cell": {"a": 3.614, "c": 18.171}, "sites": [["La", "1a", 0, 0, 0], ["Y", "2g", 0, 0, 0.2066], ["Y", "2g", 0, 0, 0.4023], ["Au", "1d", 0.5, 0.5, 0.5], ["Au", "2h", 0.5, 0.5, 0.1152], ["Au", "2h", 0.5, 0.5, 0.3039]], "relaxed_in": "r²SCAN", "starting_structure": "a calculated one from the Alexandria database"}, "values": {"unscreened_plasma_energy_of_free_electrons_eV": 4.79, "least_unscreened_plasma_energy_over_polarisations_eV": 3.29, "polarisation_of_plasmon_and_onset": "across c", "lowest_plasmon_eV": 11.95, "interband_onset_eV": null, "reflectance_percent": {"450 nm": 35, "550 nm": 47, "633 nm": 53, "650 nm": 54}, "permittivity_at_633_nm": {"ε1": -4.4, "ε2": 9.0}, "interband_ε2": {"0.5 eV": 80, "0.75 eV": 47, "1 eV": 30, "1.25 eV": 15, "1.5 eV": 8.4, "2 eV": 8.5, "3 eV": 6.0, "5 eV": 7.3}, "plasmonic_quality_−ε1/ε2_at_633_nm": 0.49, "colour_CIELAB": {"L*": 74, "a*": 0, "b*": 14, "C*": 14}, "sunlight_absorbed_by_an_opaque_piece_percent": 38, "daylight_through_a_10_nm_film_percent": 46, "width_of_hyperbolic_range_eV": 0.0, "absorption_of_a_small_sphere_in_water_um2_per_um3": {"400 to 700 nm": 31, "700 to 1350 nm": 6.7}, "mean_interband_ε2_from_800_to_2500_nm": 32}, "ground_state": {"method": "r²SCAN", "program": "dft", "energy_above_hull_meV_per_atom": 47, "magnetic_order": "none"}, "notes_on_the_results": {"notes": ["The free electrons' plasma energy is 4.79 eV (5.4 across c and 3.3 along c). The plasmon is given for light polarised across c, where the crystal conducts best. That polarisation's ε₁ first rises through zero at 2.72 eV, but with an ε₂ of 6.4 that is too damped to count as a plasmon. The lowest zero that is sharp, or has little loss, is the plasmon at 11.95 eV.", "Up to 8 eV, the mean ε₂ of the transitions between bands has a local peak of 8.3 at 4.4 eV. For light polarised across c, the ε₂ of the transitions between bands is already over 1 at 0.3 eV, the lowest energy that is looked at, so no onset is given. A clear window, in which it stays under 1 just above the plasmon, is looked for only where the plasmon lies under 5 eV.", "At 633 nm, depending on the polarisation, it reflects 53% across c and 55% along c, a contrast of 2 points.", "Between 0.5 and 5 eV, a small sphere of it in water absorbs with its most prominent peak at 2.64 eV, where its cross-section for each volume is 36 μm² per μm³ and ε is −0.57 + 6.5i. By 5 eV that cross-section has risen further, to 58. The sphere's plasmon needs ε₁ near −3.5 and a small ε₂.", "From 5.78 eV to 5.88 eV, ε₁ is negative for one polarisation and positive for another, and that is the widest of several such stretches. But to count as hyperbolic it has to be larger in size than ε₂ in both, and no such range is 0.05 eV wide. Within that stretch it comes nearest at 5.84 eV, where ε is −0.08 + 7.2i across c and 0.49 + 6.7i along c."]}, "run_times": {"this_property": ["r²SCAN single point with independent-particle optics (10 atoms, 288 k-points, 178 bands, k·p interpolation between the k-points): 2.7 min on 4 vCPUs (AMD EPYC)."]}}